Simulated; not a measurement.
{"formula": "K3PuV2O8", "space_group": "C2/m", "property": "relaxed structure and formation energy", "method": {"name": "r²SCAN+U (U = 1 eV on Pu and 1 eV on V)", "program": "dft", "known_error": "On 18 oxides and halides of Np and Pu in our tests, each left out of the fit of its elements' energies, it missed measured formation enthalpies by 0.04 eV per atom on average, but, partly against estimated enthalpies, it put some halides 0.05 to 0.27 too low."}, "notes": ["A learned potential took the relaxation's first steps, and DFT finished it. No distortion of lower symmetry was looked for, except any that an order of spins or orbitals brings, so the crystal may be unstable against one.", "The values with spin–orbit coupling rest on a further run, with no atom moved and the spins started along c. All the others leave it out.", "The hull is built from a list of measured and predicted phases of these elements, in the same method. Most of those were relaxed by a learned potential and then loosely by DFT, which in a few left the potential's cell as it was.", "The energies of the metals with a U, and of O₂, F₂ and Cl₂, each have a shift that is fitted to measured formation enthalpies.", "The density takes Pu's mass number as 244.", "A label such as K1 counts that element's sites, in the structure's order.", "The formation energy is relative to bcc K, Pu's fitted energy, V's fitted energy and O₂'s fitted energy.", "Our list of phases has no other structure of this formula, so none was compared.", "The moments on plutonium are the spins alone, without the orbital moment, which opposes the spin and is usually as large or larger. The real moments on plutonium, and their order, may be quite different, or they may vanish. With five 5f electrons plutonium's real moment is about 1 μB at most, and with six it is zero, so a larger spin here doesn't mean a larger real moment.", "Plutonium has no stable isotope, so this crystal is radioactive.", "The formation energy isn't corrected for spin–orbit coupling.", "In our tests on NpO₂ and PuO₂, the gap in r²SCAN+U was 0.9 to 1.4 eV too narrow (against the measured gaps in McCleskey et al., J. Appl. Phys. 113, 013515, 2013).", "With spin–orbit coupling a gap in r²SCAN+U is usually too narrow, so it needn't be nearer the real one than the gap without.", "r²SCAN+U can choose the wrong magnetic order, or give one to a crystal that really has none."], "caution": "Some of these results are doubtful; see the notes after them.", "structure": {"cell": {"a": 9.871, "b": 5.99, "c": 7.961, "beta": 90.65}, "sites": [["K", "2a", 0, 0, 0], ["K", "4i", 0.3099, 0, 0.2294], ["Pu", "2c", 0, 0, 0.5], ["V", "4i", 0.3473, 0, 0.7217], ["O", "4i", 0.2316, 0, 0.5593], ["O", "4i", 0.2617, 0, 0.9011], ["O", "8j", 0.0506, 0.2632, 0.2874]], "relaxed_in": "r²SCAN+U (U = 1 eV on Pu and 1 eV on V)", "before_relaxation": {"source": "a calculated one from the Alexandria database", "space_group": "P-3m1", "cell": {"a": 6.053, "c": 7.732}, "sites": [["K", "1a", 0, 0, 0], ["K", "2d", "1/3", "2/3", 0.3083], ["Pu", "1b", 0, 0, 0.5], ["V", "2d", "1/3", "2/3", 0.7584], ["O", "2d", "1/3", "2/3", 0.976], ["O", "6i", 0.1742, 0.8258, 0.6769]]}}, "values": {"formation_energy_eV_per_atom": -2.655, "energy_above_hull_meV_per_atom": 8, "band_gap_eV": 1.29, "gap_is_direct": false, "least_direct_gap_eV": 1.36, "density_g_per_cm3": 4.17, "volume_Å3_per_atom": 16.81, "magnetic_order": "ferromagnetic", "kind_of_order_is_decided_in_this_method": false, "net_moment_μB_per_formula_unit": 5.0, "band_gap_with_spin_orbit_eV": 0.95, "dimensions_of_bonding": 3, "is_polar": false, "nearest_neighbours_Å": {"V–O": 1.67, "Pu–O": 2.33, "K–O": 2.65}, "neighbours": {"K1": "6 O (2 at 2.71 and 4 at 2.82 Å) [KO₆ octahedron, angles 68 to 112°]", "K2": "8 O at 2.65 to 3.25 Å [2 more O at 3.46 Å]", "Pu": "6 O (2 at 2.33 and 4 at 2.37 Å) [PuO₆ octahedron, angles 83 to 97°]", "V": "4 O (1 at 1.67, 1 at 1.72 and 2 at 1.74 Å) [VO₄ tetrahedron]", "O1": "1 V at 1.72 Å, 1 Pu at 2.33 Å and 1 K at 2.75 Å", "O2": "1 V at 1.67 Å and 4 K (1 at 2.65, 1 at 2.71 and 2 at 3.25 Å)", "O3": "1 V at 1.74 Å, 1 Pu at 2.37 Å and 3 K (1 at 2.80, 1 at 2.82 and 1 at 3.05 Å)"}, "shortest_distances_of_other_pairs_Å": {"K–V": 3.4, "K–K": 3.54, "K–Pu": 3.76, "Pu–V": 3.8}, "lowest_mixture_of_other_formulas": [{"formula": "K4V2O7", "space_group": "C2/m", "share_of_atoms": 0.696, "formation_energy_eV_per_atom": -2.389, "structure_is_from": "the Materials Project"}, {"formula": "PuO2", "space_group": "Fm-3m", "share_of_atoms": 0.214, "formation_energy_eV_per_atom": -3.613, "structure_is_from": "the Materials Project"}, {"formula": "V2O3", "space_group": "C2/c", "share_of_atoms": 0.089, "formation_energy_eV_per_atom": -2.517, "structure_is_from": "the Materials Project"}], "energy_above_that_mixture_meV_per_atom": 8}, "notes_on_the_results": {"notes": ["The lowest orders that were compared lie within 1 meV per magnetic atom of each other, so in this method the crystal would order only below about 10 K, if at all, unless other pairs of spins couple more strongly.", "The crystal's relaxation moved far from the starting structure.", "The crystal's relaxation began in space group P-3m1 with 14 atoms in the primitive cell, and didn't keep that symmetry.", "Through its 6 O, Pu shares corners with 6 V. Through its 4 O, V shares corners with 3 Pu. That count leaves out K.", "The magnetic order is undecided, since the lowest states are too close to rank with confidence.", "Occupations of the f and d shells' natural orbitals, out of 1 for each spin, with U = 1 eV on Pu and 1 eV on V: Pu, majority 1.00, 0.99, 0.98 × 2, 0.97, 0.07 × 2 and minority 0.05 × 2, 0.04, 0.02 × 3, 0.00; V, majority 0.37, 0.35 × 2, 0.31, 0.30 and minority 0.36, 0.34 × 2, 0.28 × 2. These 5f orbitals are found without spin–orbit coupling, which would mix them, so the real states are combinations of them.", "The electrons with a U may settle in several states, and this is the lowest that a search found in this cell. The orbitals with a U have less symmetry than the starting structure, and the atoms were free to follow. An order of f orbitals can distort a crystal far more here than it really does.", "The band gap is indirect, from the zone-boundary point k = (1, 0, 0) to Γ. Both edges of the gap belong to the majority spin. The least direct gap within one spin lies at Γ. Here k is in the reciprocal axes of the conventional cell."]}, "run_times": {"relaxation_and_ground_state": ["The learned potential PET-OMat, first guess at the structure, which DFT may not use (14 atoms): 9 s on 4 vCPUs (Intel Xeon).", "r²SCAN+U single point, 12 runs (14 atoms, spin-polarised): from 27 s (32 k-points, light settings) to 97 s (36 k-points) on 4 vCPUs (Intel Xeon), summing to 10 min.", "r²SCAN+U single point, 6 runs (spin-polarised, light settings): from 19 s (28 atoms, 16 k-points) to 70 s (56 atoms, 8 k-points) on 16 vCPUs (Intel Xeon), summing to 3.1 min.", "r²SCAN+U search for the lowest filling of the orbitals, 3 runs (14 atoms, spin-polarised, light settings): from 21 s (12 k-points) to 5.0 min (18 k-points) on 4 vCPUs (Intel Xeon), summing to 8.1 min.", "r²SCAN+U relaxation, 5 runs (spin-polarised): from 1.7 min (28 atoms, 98 k-points, 2 steps) to 12 min (14 atoms, 36 k-points, 29 steps) on 16 vCPUs, summing to 27 min.", "r²SCAN+U single point with band energies, 3 runs (14 atoms, spin-polarised): from 34 s (32 k-points, bands at 16 k-points) to 2.0 min (196 k-points, bands at 180 k-points) on 16 vCPUs (Intel Xeon), summing to 4.0 min.", "r²SCAN+U+SOC single point with band energies, 2 runs (14 atoms, 32 k-points): 1.8 min (bands at 16 k-points) and 6.8 min (with a search for the band edges over many further k-points) on 16 vCPUs (Intel Xeon).", "Together these used 13 vCPU-hours."]}}